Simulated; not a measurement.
{"formula": "YNiGe3", "space_group": "Cmmm", "property": "relaxed structure and ground state", "method": {"name": "BLYP", "program": "dft", "in_general": "The crystal is relaxed with density functional theory in a plane-wave PAW code, using BLYP, a GGA functional, with spin. DFT starts from a learned potential's guess (PET-MAD or PET-OMat) where that lies near the starting structure, and from the starting structure too where the guess goes far. A few collinear magnetic orders are tried wherever a moment survives, and the relaxation keeps the starting symmetry unless such an order lowers it. All this is at 0 K, for perfectly ordered crystals, without zero-point energy, spin–orbit coupling, a Hubbard U or long-range dispersion forces."}, "values": {"volume_Å3_per_atom": 19.47, "density_g_per_cm3": 6.24, "formation_energy_eV_per_atom": -0.458, "band_gap_eV": 0.0, "magnetic_order": "none"}, "structure": {"cell": {"a": 4.222, "b": 21.951, "c": 4.201}, "sites": [["Y", "4i", 0, 0.1695, 0], ["Ni", "4j", 0, 0.3897, 0.5], ["Ge", "4i", 0, 0.4421, 0], ["Ge", "4j", 0, 0.0583, 0.5], ["Ge", "4j", 0, 0.2835, 0.5]], "relaxed_in": "BLYP", "starting_structure": "a calculated one from the Materials Project", "before_relaxation": {"space_group": "Cmmm", "cell": {"a": 4.066, "b": 21.508, "c": 4.088}, "sites": [["Y", "4i", 0, 0.1687, 0], ["Ni", "4j", 0, 0.39, 0.5], ["Ge", "4i", 0, 0.4427, 0], ["Ge", "4j", 0, 0.0573, 0.5], ["Ge", "4j", 0, 0.2839, 0.5]]}}, "notes_on_the_results": {"notes": ["Relaxed YNiGe₃: space group Cmmm, 10 atoms in the primitive cell, 19.47 Å³ per atom, 6.24 g/cm³", "Neighbours: Y has 10 Ge at 3.15 to 3.27 Å and 4 Ni at 3.25 Å. Ni has 5 Ge (1 at 2.33, 2 at 2.39 and 2 at 2.40 Å) and 4 Y at 3.25 Å. Ge1 has 2 Ni at 2.39 Å, 1 Ge at 2.54 Å and 2 Y at 3.23 Å [4 more Ge at 2.98 Å]. Ge2 has 2 Ni at 2.40 Å, 1 Ge at 2.56 Å and 2 Y at 3.22 Å [4 more Ge at 2.98 Å]. Ge3 has 1 Ni at 2.33 Å, 2 Ge at 2.57 Å and 6 Y (4 at 3.15 and 2 at 3.27 Å).", "Formation energy: −0.458 eV per atom, from hcp Y (space group P6_3/mmc), ferromagnetic fcc Ni (space group Fm-3m) and Ge (space group Fd-3m).", "Magnetism: no moments. No lower state came from starting with parallel or opposed spins.", "Band gap (BLYP): none, so it is a metal. The density of states at the Fermi level, averaged over about 0.1 eV, is 0.33 per eV per atom."]}, "run_times": {"this_calculation": ["BLYP single point, 10 runs (10 atoms): from 8 s (196 k-points, light settings) to 22 s (243 k-points, spin-polarised, light settings) on 4 vCPUs (AMD EPYC), summing to 2.2 min.", "BLYP single point, 4 runs (20 atoms, spin-polarised, light settings): from 17 s to 21 s (both of those: 100 k-points) on 16 vCPUs, summing to 76 s.", "BLYP relaxation (10 atoms, 243 k-points, 6 steps): 16 s on 16 vCPUs (AMD EPYC).", "BLYP single point with band energies (10 atoms, 240 k-points, bands at 194 k-points): 8 s on 16 vCPUs (AMD EPYC).", "Together these used 36 vCPU-minutes."]}}